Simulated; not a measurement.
{"formula": "Ba2LaAg5S6", "space_group": "C2/m", "property": "point defect", "of": {"defect": "Ba on Ag's site", "site": ["Ag", "4i", 0.3563, 0, 0.0358]}, "method": {"name": "r²SCAN supercell at one k-point, searched from several starting structures in PBEsol, corrected for its size, and set against HSE06's band edges", "program": "VASP 6.6.1, with our DFT code for the band edges and the permittivity, and pydefect 0.10.1 for the correction"}, "notes": ["Only the nearest neighbours are listed, so longer bonds may be left out.", "The remaining notes are on the crystal's structure and ground state.", "r²SCAN puts Cu's and Ag's filled d levels too high, so such a compound's gap is typically 0.6 to 1.1 eV too narrow, and can close."], "caution": "Some of these results are doubtful; see the notes after them.", "values": {"host_band_gap_eV": 2.25, "stable_charges": [1, 0], "transition_levels": [{"charges": "+1/0", "above_valence_band_eV": 2.21, "below_conduction_band_eV": 0.04, "kind": "shallow donor"}], "formation_energy_with_fermi_level_at_valence_band_top_eV": {"+1": -0.09, "0": 2.12}, "formation_energy_with_fermi_level_in_mid_gap_eV": 1.04, "growth_for_these_energies": {"favours_the_defect": "most", "chemical_potentials_from_elements_at_0_K_eV": {"Ba": -4.27, "Ag": 0.0}, "in_equilibrium_with": ["elemental Ag", "solid BaLaAgS₃ from OQMD", "solid BaS from the Materials Project"]}, "opposite_growth": {"chemical_potentials_from_elements_at_0_K_eV": {"Ba": -5.12, "Ag": -0.17}, "in_equilibrium_with": ["solid AgS₂ (structure by analogy)", "solid Ag₂S from the Materials Project", "solid LaS₂ from the Materials Project"], "adds_to_formation_energy_eV": 0.68}}, "structure": {"cell": {"a": 14.033, "b": 4.266, "c": 11.261, "beta": 94.75}, "sites": [["Ag", "2a", 0, 0, 0], ["Ag", "4i", 0.0195, 0, 0.2533], ["Ag", "4i", 0.3563, 0, 0.0358], ["Ba", "4i", 0.251, 0, 0.709], ["La", "2d", 0, 0.5, 0.5], ["S", "4i", 0.1322, 0, 0.4477], ["S", "4i", 0.1581, 0, 0.0996], ["S", "4i", 0.414, 0, 0.2574]], "relaxed_in": "r²SCAN", "starting_structure": "a measured one from the Crystallography Open Database"}, "ground_state": {"method": "r²SCAN", "program": "our DFT code", "energy_above_hull_meV_per_atom": 0, "magnetic_order": "none"}, "notes_on_the_results": {"notes": ["Charges from +1 to −1 were calculated, in a supercell of 56 atoms whose images lie 9.5 Å apart. There, at one mean-value k-point, away from Γ, VASP relaxed 13 defect structures with PBEsol, and then, with r²SCAN, the best at each charge that the defect held. A relaxation stops, often at its first step in the second functional, once it is predicted to gain under 4 meV more in the first or 8 meV in the second, and that gain is counted. One that runs out of steps may have up to 50 meV left. The size correction (after Kumagai and Oba) uses a static permittivity of 13.2 to 14.9 by axis. Of two sites it is on the one that is lowest at a charge of +1, by 0.68 eV in PBEsol. Its other charges were started only there, and on another site its levels may differ.", "Aligned by the mean electrostatic potential, HSE06's valence-band top lies 0.47 eV below r²SCAN's, and its conduction-band bottom 0.10 eV above r²SCAN's, whose gap is 1.68 eV with the supercell's settings. Unless it is said below, a deep level stays put while those edges move, so its depth changes by that edge's shift.", "The level (+1/0) is shallow: no deeper state of its electron was found by a search that began in PBEsol, and a hydrogen-like model with a calculated band mass of 0.61 free-electron masses binds it by roughly 0.042 eV.", "At a charge of +1, it has 6 S at 3.03 to 3.45 Å and 6 Ag at 3.26 to 3.67 Å, where Ag had 4 S at 2.56 to 2.93 Å and 2 Ag at 2.98 Å (of which 1 S is now 4.41 Å away), and lies 1.5 Å off the site, and 2 Ag atoms have moved 1.2 Å away from the defect's site.", "It didn't settle on every site, so a lower one may have been missed. Much of the conduction-band bottom lies on La, whose 4f levels r²SCAN misplaces, so the defect's levels are less sure than usual. At a charge of −1 the extra electrons spread widely from each of the search's usual starting structures that settled in PBEsol, whose conduction band lies too low. So four distorted starting structures were relaxed again at a k-point where that band lies 0.24 eV higher. The lowest structure that kept those electrons localised gave no such state back at the usual k-point, with its atoms held. A DX centre isn't ruled out.", "With the Fermi level at the valence-band top, the formation energy is 4.62 eV at a charge of −1. By these runs that charge is never stable, and in a larger cell the defect may not keep it.", "With the Fermi level less than 0.09 eV above the valence-band top its energy is below zero, so it would form until it had pushed the Fermi level back."], "on_the_method": {"known_error": "This sort of defect wasn't checked systematically, but donors' levels deeper than 0.1 eV were 0.4 eV from measured ones on average, and anion vacancies' 0.6 eV; formation energies were 0.5 eV off for Schottky and Frenkel pairs, nearly all in halides, and a like calculation of neutral oxygen vacancies was 0.8 eV off."}}, "run_times": {"this_property": ["Our DFT code, r²SCAN single point (14 atoms, 36 k-points): 9 s on 4 vCPUs (AMD EPYC 9R45).", "Our DFT code, HSE06 single point with band energies (14 atoms, 36 k-points, bands at 2 k-points): 2.4 min on 16 vCPUs (AMD EPYC).", "Our DFT code, r²SCAN single point with band energies (14 atoms, 60 k-points, bands at 4 k-points): 10 s on 4 vCPUs (AMD EPYC).", "Our DFT code, r²SCAN DFPT Γ-point phonons, permittivity and Born charges with their ground state (14 atoms, 60 k-points, further k-points of its own for the field's response): 69 s on 16 vCPUs (AMD EPYC).", "pydefect, finite-size charge corrections, 13 runs: 2 to 3 s each on 4 vCPUs (AMD EPYC), summing to 28 s.", "Its runs, timed or not, include those on the perfect crystal, and any on an element, but not those behind its hull of competing phases."]}}